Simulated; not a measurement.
{"formula": "CsClF2", "space_group": "Pnnm", "property": "spin–orbit splittings at the band edges", "method": {"name": "r²SCAN with spin–orbit coupling", "program": "dft", "known_error": "In our tests on 11 semiconductors with no atom heavier than tellurium, r²SCAN's split-off energies were typically 5% under the measured ones (in Carrier and Wei, arXiv:cond-mat/0403409), while its gaps are usually too narrow, and its spin splittings have had only one test against measurement (Sakano et al., arXiv:1205.3005)."}, "notes": ["The bands, and so the gap, were made self-consistent with spin–orbit coupling, with no atom moved.", "The crystal has an inversion, which with time reversal keeps every level twofold, so no band's spins are split.", "Coordinates of k are in the reciprocal axes of the conventional cell.", "The remaining notes are on the crystal's structure and ground state.", "The gap of a halide in r²SCAN is typically 25 to 35% too narrow, by our tests."], "structure": {"cell": {"a": 5.541, "b": 7.644, "c": 4.983}, "sites": [["Cs", "2a", 0, 0, 0], ["Cl", "2c", 0, 0.5, 0], ["F", "4g", 0.2635, 0.3472, 0]], "relaxed_in": "r²SCAN", "starting_structure": "a calculated one from the Alexandria database"}, "values": {"r²SCAN_gap_without_the_coupling_eV": 4.29, "r²SCAN_gap_with_the_coupling_eV": 4.28, "valence_top_at": "Γ", "conduction_bottom_at": "near k = (0.38, 0, 0)", "valence_spin_splitting_meV": 0, "valence_spin_splitting_coefficient_α_eV_Å": 0, "conduction_spin_splitting_meV": 0, "conduction_spin_splitting_coefficient_α_eV_Å": 0}, "ground_state": {"method": "r²SCAN", "program": "dft", "energy_above_hull_meV_per_atom": 17, "magnetic_order": "none"}, "notes_on_the_results": {"notes": ["Without the coupling, neither edge is a threefold level that lies clear of the other bands, so no split-off energy is given.", "The remaining notes are on the crystal's structure and ground state.", "The crystal's relaxation began in space group P2_1/c with 8 atoms in the primitive cell, and ended within 0.03 Å of the higher symmetry of space group Pnnm.", "The crystal lies 17 meV per atom above another structure of this formula, one from Alexandria in space group R-3m."]}, "run_times": {"this_property": ["r²SCAN+SOC single point with band energies (8 atoms, 54 k-points, with a search for the band edges over many further k-points): 12 s on 16 vCPUs (Intel Xeon)."]}}